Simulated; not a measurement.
{"formula": "Cd2TeS", "space_group": "P3m1", "property": "piezoelectric response", "method": {"name": "r²SCAN+rVV10, from the Berry phases and stresses of strained cells, the Born charges and the vibrations at Γ, at 0 K, with the response to a field in r²SCAN", "program": "dft", "known_error": "In our tests of r²SCAN on three crystals like wurtzite, d₃₃ was 2 to 20% from the measured one, and a soft crystal's coefficients, or those whose electrons' and atoms' parts largely cancel, can be much further off."}, "notes": ["The coefficients are the independent ones of one domain, in Voigt's notation, with x along a and y in the plane of a and b. e is for a held strain, and d for a free crystal. Both change sign in the inverted crystal.", "The remaining notes are on the crystal's structure and ground state.", "The ground state's two gaps alone don't show whether spin–orbit coupling has inverted the bands.", "With spin–orbit coupling a gap in r²SCAN+rVV10 is usually too narrow, unless the bands are inverted, so it needn't be nearer the real one than the gap without."], "caution": "Some of these results are doubtful; see the notes after them.", "structure": {"cell": {"a": 4.366, "c": 7.169}, "sites": [["Cd", "1a", 0, 0, 0], ["Cd", "1b", "1/3", "2/3", 0.447], ["Te", "1a", 0, 0, 0.6059], ["S", "1b", "1/3", "2/3", 0.0943]], "relaxed_in": "r²SCAN+rVV10", "starting_structure": "a calculated one from the Materials Project"}, "values": {"largest_longitudinal_e_C_per_m2": 0.38, "largest_longitudinal_d_pC_per_N": 8.8, "largest_shear_d_pC_per_N": 16.4, "size_of_hydrostatic_d_pC_per_N": 0.9, "largest_longitudinal_g_mV_m_per_N": 95.7, "largest_thickness_coupling_k2_percent": 1.9, "largest_shear_thickness_coupling_k2_percent": 3.1, "largest_clamped_film_e31f_C_per_m2": 0.3, "largest_harvesting_figure_GPa": 0.99, "e_C_per_m2": {"e15": 0.12, "e22": -0.12, "e31": 0.1, "e33": -0.38}, "d_pC_per_N": {"d15": 12.9, "d22": -5.1, "d31": 3.3, "d33": -7.6}, "elastic_constants_GPa": {"C11": 69.7, "C12": 41.8, "C13": 36.2, "C33": 82.2, "C44": 11.1, "C14": -2.0}}, "ground_state": {"method": "r²SCAN+rVV10", "program": "dft", "energy_above_hull_meV_per_atom": 52, "magnetic_order": "none"}, "notes_on_the_results": {"notes": ["The longitudinal e is largest in size along c, at −0.38 C/m². Of that, +0.66 comes from the electrons with the atoms held, and −1.04 from the atoms' shifts.", "A plate's most nearly longitudinal thickness vibration has a coupling k² of up to 1.9%, with the plate's normal along c. Along it, the static permittivity with the cell held is 10.4, and the stiffness against stretching is 82 GPa. A shear thickness vibration's k² is up to 3.1%, with the normal along (x, y, z) = (0.00, −0.57, 0.82). Its motion is along (x, y, z) = (0.00, 0.89, 0.45), with an e of 0.22 C/m² in size and a stiffness at zero field of 17.2 GPa. The static permittivity along that normal is 10.3.", "In a film that its substrate holds in the plane, the transverse coefficient e₃₁,f, which is the charge on its faces for a stretch in the plane, is up to 0.30 C/m² in size, with the film's normal along (x, y, z) = (0.65, 0.65, 0.38). With that normal, e₃₁,f is −0.30 C/m² for a stretch along (x, y, z) = (−0.14, −0.39, 0.91), against −0.14 for one across that. Of the −0.30, +0.61 comes from the electrons with the atoms held, and −0.91 from the atoms' shifts, to which the vibration at 152 cm⁻¹ (51% Cd and 49% Te, by kinetic energy) gives −0.55. The harvesting figure e₃₁,f²/ε is up to 0.99 GPa, with the normal along (x, y, z) = (0.65, 0.65, 0.38), where the film's relative permittivity is 10.2.", "In size, the largest longitudinal d is 8.8 pC/N, along (x, y, z) = (0.00, −0.92, 0.39). The largest voltage coefficient g of a plate with electrodes on its faces, which is d over the free crystal's permittivity, both along its normal, is 95.7 mV m/N, along (x, y, z) = (0.00, −0.92, 0.38). The largest shear coefficient of any cut is 16.4 pC/N in size, with the field along a, and the shear in a plane that contains the field. The hydrostatic coefficient, which is the polarisation that an equal pressure on all sides gives, is 0.9 pC/N in size. For a field along the polar axis, in whichever sense gives the larger result, the least of the three principal strain coefficients is −3.3 pC/N.", "Spin–orbit coupling more than halves the gap in r²SCAN+rVV10, so these values, which leave it out, may be far off.", "The remaining notes are on the crystal's structure and ground state.", "Another structure of this formula, one from Alexandria in space group I-42d, lies 33 meV per atom below the crystal.", "In r²SCAN+rVV10, a gap as narrow as this crystal's is often half the real one, or less."]}, "run_times": {"this_property": ["r²SCAN+rVV10 finite-difference Γ-point phonons with their ground state (4 atoms, 450 k-points): 23 s on 16 vCPUs (AMD EPYC).", "r²SCAN DFPT permittivity and Born charges with their ground state (4 atoms, 450 k-points, further k-points of its own for the field's response): 45 s on 4 vCPUs (AMD EPYC 9R45).", "r²SCAN+rVV10 single point with Berry-phase polarisation, 5 runs (4 atoms, 847 k-points): 32 to 67 s each on 4 vCPUs (Intel Xeon), summing to 4.7 min.", "Together these used 28 vCPU-minutes."]}}